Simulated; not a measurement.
{"formula": "AlVW2O8", "space_group": "P2/c", "property": "relaxed structure and formation energy", "method": {"name": "r²SCAN+U (U = 1 eV on V and 3 eV on W)", "program": "dft", "known_error": "On oxides and halides with a U in our tests, it missed measured formation enthalpies by 0.03 eV per atom and volumes by 1% on average. Its competing phases and elements may have used any of our builds. Put on one zero, their energies agreed within 0.13 meV per atom in nine of ten, but about one magnetic run in fifty ended in another state."}, "notes": ["A learned potential took the relaxation's first steps, and DFT finished it. No distortion of lower symmetry was looked for, except any that an order of spins or orbitals brings, so the crystal may be unstable against one.", "The values with spin–orbit coupling rest on a further run, with no atom moved and the spins started along c. All the others leave it out.", "The hull is built from a list of measured and predicted phases of these elements, in the same method. Most of those were relaxed by a learned potential and then loosely by DFT, which in a few left the potential's cell as it was.", "The energies of the metals with a U, and of O₂, F₂ and Cl₂, each have a shift that is fitted to measured formation enthalpies.", "A label such as O1 counts that element's sites, in the structure's order.", "The formation energy is relative to fcc Al, V's fitted energy, W's fitted energy and O₂'s fitted energy.", "Its gap is called direct or indirect in the zone of the magnetic cell, which is twice as large as the crystal's primitive cell and folds its bands.", "The formation energy isn't corrected for spin–orbit coupling.", "The gap in r²SCAN+U may be too narrow, but a U on Mo or W can also open a gap in a crystal that is really a metal.", "The magnetic orders were compared without spin–orbit coupling, which is strong on W, and can change which is lowest.", "r²SCAN+U can choose the wrong magnetic order, or give one to a crystal that really has none."], "caution": "Some of these results are doubtful; see the notes after them.", "structure": {"cell": {"a": 5.037, "b": 5.452, "c": 10.363, "beta": 118.65}, "sites": [["Al", "2e", 0, 0.1558, 0.25], ["V", "2f", 0.5, 0.8564, 0.25], ["W", "4g", 0.2582, 0.3354, 0.002], ["O", "4g", 0.2007, 0.3754, 0.6066], ["O", "4g", 0.2121, 0.1268, 0.1416], ["O", "4g", 0.2627, 0.12, 0.866], ["O", "4g", 0.297, 0.3752, 0.3792]], "relaxed_in": "r²SCAN+U (U = 1 eV on V and 3 eV on W)", "before_relaxation": {"source": "a calculated one from the Materials Project", "space_group": "P2/c", "cell": {"a": 5.138, "b": 5.55, "c": 10.514, "beta": 118.91}, "sites": [["Al", "2e", 0, 0.1552, 0.25], ["V", "2f", 0.5, 0.8595, 0.25], ["W", "4g", 0.2551, 0.3363, 0.0012], ["O", "4g", 0.2018, 0.3788, 0.6093], ["O", "4g", 0.2104, 0.1267, 0.1427], ["O", "4g", 0.263, 0.1153, 0.8658], ["O", "4g", 0.2975, 0.3769, 0.3809]]}}, "values": {"formation_energy_eV_per_atom": -2.464, "energy_above_hull_meV_per_atom": 38, "band_gap_eV": 1.29, "gap_is_direct": true, "least_direct_gap_eV": 1.29, "density_g_per_cm3": 7.63, "volume_Å3_per_atom": 10.41, "magnetic_order": "antiferromagnetic", "kind_of_order_is_decided_in_this_method": true, "net_moment_μB_per_formula_unit": 0.0, "band_gap_with_spin_orbit_eV": 1.29, "dimensions_of_bonding": 3, "is_polar": false, "nearest_neighbours_Å": {"W–O": 1.84, "Al–O": 1.88, "V–O": 1.98}, "neighbours": {"Al": "6 O (2 at 1.88, 2 at 1.89 and 2 at 1.98 Å) [AlO₆ octahedron, angles 81 to 101°]", "V": "6 O (2 at 1.98, 2 at 1.99 and 2 at 2.07 Å) [VO₆ octahedron, angles 79 to 101°]", "W": "6 O at 1.84 to 2.09 Å [WO₆ octahedron, uneven bonds, angles 78 to 104°]", "O1": "1 V at 1.98 Å and 2 W at 2.01 and 2.04 Å", "O2 and O3": "1 Al at 1.89 to 1.98 Å, 1 W at 1.84 to 1.94 Å and 1 V at 1.99 to 2.07 Å", "O4": "1 Al at 1.88 Å and 2 W at 1.98 and 2.09 Å"}, "shortest_distances_of_other_pairs_Å": {"Al–V": 3.0, "W–W": 3.04, "V–W": 3.45, "Al–W": 3.51}, "lowest_mixture_of_other_formulas": [{"formula": "AlWO4", "space_group": "C2/m", "share_of_atoms": 0.5, "formation_energy_eV_per_atom": -2.673, "structure_is_from": "the Materials Project"}, {"formula": "VWO4", "space_group": "Cmmm", "share_of_atoms": 0.5, "formation_energy_eV_per_atom": -2.332, "structure_is_by_analogy": true}], "energy_above_that_mixture_meV_per_atom": 38}, "notes_on_the_results": {"notes": ["Through its 6 O, Al shares edges with 2 V, and corners with 8 W. Through its 6 O, V shares edges with 2 Al, and corners with 8 W. Through its 6 O, W shares edges with 2 W, and corners with 4 Al and 4 V.", "Another structure of this formula, one from the Materials Project in space group P2/c too, with much the same sites, lies 21 meV per atom above the crystal.", "Occupations of the d shells' natural orbitals, out of 1 for each spin, with U = 1 eV on V and 3 eV on W: V, majority 0.98, 0.97, 0.27, 0.21, 0.20 and minority 0.22, 0.18, 0.10, 0.06 × 2; W, majority 0.96, 0.38, 0.35, 0.33, 0.27 and minority 0.36, 0.34, 0.27, 0.24, 0.18.", "The electrons with a U may settle in several states, and this is the lowest that a search found in this cell.", "A U works against bonds between atoms of Mo or W, and favours moments in their place. In our tests the U stretched the Mo–Mo pairs of four halides 0.6 to 0.7 Å beyond their measured lengths, which r²SCAN alone missed by 0.2 to 0.3. It stretched two other crystals' by 0.2, and left several as they were. In this crystal, atoms of Mo or W have moments, and their polyhedra share edges or faces. Not all such neighbours really bond. But if these do, their moments, their couplings and the gap may be false, and a form with shorter bonds may be more stable. An oxide may also seem much more stable than it is: of 36 with such moments, the U lowered the energy above the hull in 28, and by over 100 meV per atom in 11."]}, "run_times": {"relaxation_and_ground_state": ["The learned potential PET-OMat, first guess at the structure, which DFT may not use (24 atoms): 12 s on 4 vCPUs (AMD EPYC).", "r²SCAN+U single point, 3 runs (24 atoms): from 16 s (48 k-points, light settings) to 29 s (36 k-points, spin-polarised) on 4 vCPUs (AMD EPYC), summing to 71 s.", "r²SCAN+U single point, 34 runs (spin-polarised): from 9 s (24 atoms, 48 k-points, light settings) to 2.8 min (48 atoms, 96 k-points) on 16 vCPUs, summing to 17 min.", "r²SCAN+U search for the lowest filling of the orbitals, 2 runs (spin-polarised, light settings): 48 s (48 atoms, 6 k-points) and 2.7 min (24 atoms, 12 k-points) on 4 vCPUs (AMD EPYC).", "r²SCAN+U relaxation, 7 runs (spin-polarised): from 30 s (48 atoms, 24 k-points, 8 steps) to 2.1 min (48 atoms, 24 k-points, 9 steps) on 16 vCPUs (AMD EPYC), summing to 6.8 min.", "r²SCAN+U single point with band energies, 3 runs (48 atoms, spin-polarised): from 22 s (16 k-points, bands at 12 k-points) to 93 s (96 k-points, bands at 74 k-points) on 16 vCPUs (AMD EPYC), summing to 2.6 min.", "r²SCAN+U+SOC single point with band energies (48 atoms, 16 k-points, bands at 12 k-points): 9.6 min on 16 vCPUs (AMD EPYC).", "Together these used 9.8 vCPU-hours."]}}